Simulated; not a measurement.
{"formula": "AuSn2", "space_group": "Pbca", "property": "surface energy and work function", "of": {"face": "(1 0 0)", "termination": "Sn, with Sn at 0.12 Å and Au at 0.94 Å beneath it as cut"}, "method": {"name": "r²SCAN on a slab", "program": "dft", "known_error": "In our r²SCAN tests, work functions were 0.2 eV too low on average and up to 0.7 (37 faces of 16 crystals), and five elements' mean surface energies within 21% of measurement; compounds' are untested."}, "notes": ["The surface stress is rough: in our test on one face of a metal, it went from 0.8 to 1.9 N/m with the mesh and the thickness.", "The cut breaks 9.4 Au–Sn (2.75 to 2.77 Å) bonds per nm², for the two new faces together.", "The slab is bare and stoichiometric. A learned potential (PET-OMat) chose its cut and starting positions, from which r²SCAN relaxed it. A reconstruction may have been missed, and no other thickness was tried.", "The values leave out spin–orbit coupling.", "The remaining notes are on the crystal's structure and ground state.", "r²SCAN puts grey tin, the reference for Sn, about 0.1 eV per atom too far below white tin, the metal (against the real difference in Mehl et al., arXiv:2010.07168). So a metal's formation energy can be about 0.1 eV too high for each Sn atom, as our fit to measured intermetallics also finds, with a wide scatter. That changes its energy above the hull only where elemental Sn is a competing phase."], "structure": {"cell": {"a": 6.95, "b": 7.069, "c": 12.042}, "sites": [["Au", "8c", 0.0105, 0.1179, 0.1188], ["Sn", "8c", 0.1283, 0.0179, 0.6732], ["Sn", "8c", 0.1452, 0.259, 0.412]], "relaxed_in": "r²SCAN", "starting_structure": "a measured one from the Crystallography Open Database", "slab": {"atoms": 48, "thickness_A": 13.9, "surface_cell": {"a": 7.07, "b": 12.04, "gamma": 90.0}}}, "values": {"surface_energy_J_per_m2": 0.65, "work_function_eV": 4.39, "tensile_surface_stress_averaged_over_directions_N_per_m": -0.3, "outer_atoms_move_out_from_slab_middle_A": {"Sn": 0.09}}, "ground_state": {"method": "r²SCAN", "program": "dft", "energy_above_hull_meV_per_atom": 8, "magnetic_order": "none"}, "notes_on_the_results": {"notes": ["Another cut of this face gives 0.81 J/m²."]}, "run_times": {"this_property": ["The learned potential PET-OMat, first guess at the structure, which DFT may not use (24 atoms): 9 s on 4 vCPUs (AMD EPYC).", "The learned potential PET-OMat, screening and relaxations of candidate slabs, 3 runs (at most 112 atoms): from 2.6 min (1 face) to 10 min (12 faces) on 16 vCPUs (AMD EPYC), summing to 16 min.", "r²SCAN relaxation in a fixed cell, 6 runs (cell with vacuum): from 51 s (24 atoms, 36 k-points, 7 steps) to 3.1 min (48 atoms, 18 k-points, 7 steps) on 16 vCPUs (AMD EPYC), summing to 12 min.", "r²SCAN single point, 9 runs: from 39 s (24 atoms, 64 k-points, cell with vacuum) to 2.7 min (48 atoms, 40 k-points, cell with vacuum) on 16 vCPUs (AMD EPYC), summing to 12 min.", "Together these used 11 vCPU-hours.", "These runs were for 6 cuts of its faces together."]}}